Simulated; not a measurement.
{"formula": "CaY2Ni", "space_group": "P4/mmm", "property": "magnetic ground state among collinear orders", "method": {"name": "r²SCAN", "program": "dft", "known_error": "On metals of V to Ni other than oxides and halides in our tests, it told rightly whether a magnet has a net moment or is an antiferromagnet in 82 of 96, made strong magnets' net moments 14% too large on average, and gave moments to 13 of 22 that have no magnetic order. Its competing phases and elements may have used any of our builds. Put on one zero, their energies agreed within 0.13 meV per atom in nine of ten, but about one magnetic run in fifty ended in another state."}, "notes": ["The moments are spins alone, and a site's is that within a sphere whose radius is about 0.4 of its atom's shortest bond.", "Plain r²SCAN's moments in the antiferromagnetic metals that we tested were about right where the measured ones are large, but 1 to 2 μB too high where those are about 2 μB or less. Plain r²SCAN also gives moments, small or large, to many metals that have no magnetic order."], "caution": "Some of these results are doubtful; see the notes after them.", "structure": {"cell": {"a": 3.45, "c": 9.422}, "sites": [["Ca", "1a", 0, 0, 0], ["Y", "2h", 0.5, 0.5, 0.3308], ["Ni", "1b", 0, 0, 0.5]], "relaxed_in": "r²SCAN", "starting_structure": "a calculated one from the Alexandria database"}, "values": {"magnetic_order": "antiferromagnetic", "kind_of_order_is_decided_in_this_method": true, "net_moment_μB_per_formula_unit": 0.0, "site_moments_μB": {"Y": [0.05, -0.05], "Ni": [0.16, -0.16]}, "list_of_orders": [{"order": "the ground state's order (spins opposed in all of the Ni–Ni pairs at 9.42 Å)", "energy_meV_per_magnetic_atom": -9.5}, {"order": "no moments", "energy_meV_per_magnetic_atom": 0}]}, "ground_state": {"method": "r²SCAN", "program": "dft", "energy_above_hull_meV_per_atom": 88}, "notes_on_the_results": {"notes": ["By their coarse meshes of k-points, the list's energies can be several meV off.", "Spins are parallel out to 7.72 Å, and opposed in all of the Ni–Ni pairs at 9.42 Å and in none at 9.76 Å. The spins form alternating (001) layers, 9.4 Å apart. DFT often gives a metal weak moments that the real one lacks, so this one's may not be real.", "This is the lowest state found from eight collinear starts. The list's distances and energies, per Ni, are from rougher runs with fewer k-points, on the structure relaxed from parallel spins. With the full k-points, and relaxed only where that promised a gain, this state lies 5.5 meV per Ni below the state without moments. Relaxing this order promised next to no gain, so its structure is the one to which the parallel start relaxed."]}}